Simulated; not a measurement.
{"formula": "SrCu2GeS4", "space_group": "P3_221", "property": "effective masses", "method": {"name": "r²SCAN without spin–orbit coupling or phonons, as the bare bands' conductivity masses, averaged over each edge's carriers at 300 K", "program": "Our DFT code and BoltzTraP2 26.3.1", "known_error": "In our tests against HSE06 with spin–orbit coupling, r²SCAN's mean masses were 8% off for the electrons of 12 semiconductors and 13% off for the holes of nine, which were mostly too light."}, "notes": ["A carrier's mass is the harmonic mean over directions.", "The distance to the next band is the least at one k-point, among the states within 0.1 eV of the edge.", "Coordinates of k are in the reciprocal axes of the conventional cell.", "The remaining notes are on the crystal's structure and ground state.", "r²SCAN puts Cu's and Ag's filled d levels too high, so such a compound's gap is typically 0.6 to 1.1 eV too narrow, and can close."], "structure": {"cell": {"a": 6.138, "c": 15.208}, "sites": [["Sr", "3a", 0.4454, 0, "2/3"], ["Cu", "6c", 0.0752, 0.4237, 0.5782], ["Ge", "3b", 0.2854, 0, "1/6"], ["S", "6c", 0.0371, 0.5277, 0.948], ["S", "6c", 0.1022, 0.7674, 0.5022]], "relaxed_in": "r²SCAN", "starting_structure": "a measured one from the Crystallography Open Database"}, "values": {"electron_mass_mₑ": 0.66, "electron_masses_by_direction_mₑ": {"in the ab plane": 0.66, "along c": 0.66}, "electron_density_of_states_mass_mₑ": 1.1, "effective_density_of_conduction_states_at_300_K_per_cm3": 3e+19, "conduction_bottom_at": "K", "distance_to_the_next_conduction_band_eV": 0.32, "hole_mass_mₑ": 1.1, "hole_masses_by_direction_mₑ": {"in the ab plane": 0.81, "along c": 4.1}, "hole_density_of_states_mass_mₑ": 1.4, "effective_density_of_valence_states_at_300_K_per_cm3": 4.2e+19, "valence_top_at": "near k = (0, 0, 0.17)", "distance_to_the_next_valence_band_eV": 0.0}, "ground_state": {"method": "r²SCAN", "program": "our DFT code", "energy_above_hull_meV_per_atom": 0, "magnetic_order": "none"}, "notes_on_the_results": {"notes": ["The remaining notes are on the crystal's structure and ground state.", "The crystal's relaxation began in space group P3_2 with 24 atoms in the primitive cell, and ended within 0.03 Å of the higher symmetry of space group P3_221.", "An estimate puts this formula's other structure higher. It rests on a stored DFT result in ABINIT's r²SCAN, shifted by a fit to the scale of our DFT code's r²SCAN. Only the shift depends on a structure that a learned potential relaxed."]}, "run_times": {"this_property": ["Our DFT code, r²SCAN single point with band energies, 6 runs (24 atoms, 32 k-points): from 19 s (bands at 26 k-points) to 96 s (bands at 320 k-points) on 16 vCPUs (AMD EPYC), summing to 6.3 min.", "Our DFT code, r²SCAN single point with band energies (24 atoms, 32 k-points, bands at 1 k-point): 24 s on 4 vCPUs (AMD EPYC).", "BoltzTraP2, band interpolation and Boltzmann transport (24 atoms, 8 bands, 488 irreducible k-points): 18 s on 4 vCPUs (AMD EPYC).", "Together these used 1.7 vCPU-hours."]}}